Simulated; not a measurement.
{"formula": "Ti3Ir", "space_group": "Fm-3m", "property": "altermagnetism and spin splitting", "method": {"name": "r²SCAN", "program": "dft", "known_error": "Its classing of a given order agreed with a second analysis for all 137 antiferromagnets in our tests, so it is as sure as the calculated order and structure."}, "notes": ["The values leave out spin–orbit coupling.", "The remaining notes are on the crystal's structure and ground state.", "r²SCAN can give a metal moments that are too large, or that the real one lacks, and can choose the wrong order."], "caution": "The crystal's structure or ground state is in some doubt; see the notes after the results.", "values": {"is_altermagnet": false, "largest_spin_moment_within_a_sphere_μB": 1.33}, "structure": {"cell": {"a": 6.3}, "sites": [["Ti", "4a", 0, 0, 0], ["Ti", "8c", 0.25, 0.25, 0.25], ["Ir", "4b", 0.5, 0.5, 0.5]], "relaxed_in": "r²SCAN", "starting_structure": "a calculated one from the Open Quantum Materials Database"}, "ground_state": {"method": "r²SCAN", "program": "dft", "energy_above_hull_meV_per_atom": 0, "magnetic_order": "antiferromagnetic"}, "notes_on_the_results": {"notes": ["In the calculated order, spins are opposed in half of the Ti1–Ti1 pairs at 4.45 Å and in all at 6.30 Å. An element's sites are numbered as they come in the structure. The real crystal's pattern can be another.", "It isn't an altermagnet, since a translation takes one spin's atoms to the other's, which makes the two spins' bands the same at every k-point. None of the orders that were searched is one.", "The remaining notes are on the crystal's structure and ground state.", "In its magnetic order, a distortion strains the crystal by up to 0.6%, which is averaged out in the structure that is given."]}}